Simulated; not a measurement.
{"formula": "NaZnP", "space_group": "P4/nmm", "property": "point defect", "of": {"defect": "O on P's site"}, "method": {"name": "HSE06 supercell at one k-point, with the atoms held where r²SCAN left them after a search in PBEsol, and corrected for its size", "program": "VASP 6.6.1, with our DFT code for the band gap and the permittivities, and pydefect 0.10.1 for the correction"}, "notes": ["Charges from +1 to −1 were calculated, in a supercell of 48 atoms whose images lie 10.6 Å apart. There, at one mean-value k-point, away from Γ, VASP relaxed twelve defect structures with PBEsol, and then, with r²SCAN, the best at each charge that the defect held. A relaxation stops, often at its first step in the second functional, once it is predicted to gain under 4 meV more in the first or 8 meV in the second, and that gain is counted. One that runs out of steps may have up to 50 meV left. The size correction (after Kumagai and Oba) uses a static permittivity of 10.8 to 18.2 by axis.", "Only the nearest neighbours are listed, so longer bonds may be left out.", "The remaining notes are on the crystal's structure and ground state.", "A real form can lie above another if it is made at high pressure or temperature. DFT can also misrank two forms, as r²SCAN puts rutile above anatase, and hcp Co above bcc.", "The gap in r²SCAN is typically 20 to 30% too narrow, by our tests."], "caution": "The crystal's structure or ground state is in some doubt; see the notes after the results.", "structure": {"origin_choice": 2, "cell": {"a": 4.03, "c": 6.864}, "sites": [["Na", "2c", 0.25, 0.25, 0.3552], ["Zn", "2a", 0.75, 0.25, 0], ["P", "2c", 0.25, 0.25, 0.7886]], "relaxed_in": "r²SCAN", "starting_structure": "a calculated one from the Materials Project"}, "values": {"host_band_gap_eV": 1.77, "stable_charges": [1, -1], "transition_levels": [{"charges": "+1/-1", "above_valence_band_eV": 1.34, "below_conduction_band_eV": 0.43}]}, "ground_state": {"method": "r²SCAN", "program": "our DFT code", "energy_above_hull_meV_per_atom": 21, "magnetic_order": "none"}, "notes_on_the_results": {"notes": ["VASP then ran HSE06 on three of the defect's structures and on the perfect cell, with the atoms held. Those are the states that were stable in r²SCAN or might become so, and the hybrid hasn't tested any other charge. The valence-band top is the perfect cell's highest level, moved by r²SCAN's step from its k-point to the true top, and the gap of 1.8 eV is HSE06's by our DFT code.", "As the Fermi level rises through the gap, the defect's charge goes from +1 to −1. (+1/−1) lies 1.34 eV above the valence-band top and 0.43 eV below the conduction-band bottom. It takes more than one electron at once (negative U), and there the charge 0 lies 0.13 eV higher.", "Counting from the valence-band top, the study from r²SCAN's energies, in the same gap, has (+1/−1) at 1.27 eV.", "At a charge of +1, it has 4 Zn at 2.17 Å, where P had 4 Zn at 2.48 Å and 5 Na at 2.97 to 3.02 Å (of which 5 Na are now 3.29 to 3.66 Å away), and lies 0.6 Å off the site. At a charge of −1, it has 2 Zn at 2.02 Å and 3 Na at 2.19 to 2.65 Å, where P had 4 Zn at 2.48 Å and 5 Na at 2.97 to 3.02 Å (of which 2 Na are now 3.42 to 4.00 Å away and 2 Zn are now 3.19 to 3.31 Å away), and lies 1.1 Å off the site.", "The remaining notes are on the crystal's structure and ground state.", "The crystal lies 21 meV per atom above another structure of this formula, one built by analogy with a form of KZnP, in space group P6_3/mmc."], "on_the_method": {"known_error": "Twenty donors' levels were 0.13 eV from measured ones on average, but the eight deeper than 0.1 eV were 0.3 off and the worst 1.2."}}, "run_times": {"this_property": ["Our DFT code, r²SCAN single point (6 atoms, 96 k-points): 4 s on 4 vCPUs (AMD EPYC).", "Our DFT code, HSE06 single point with band energies (6 atoms, 128 k-points, bands at 3 k-points): 28 s on 16 vCPUs (AMD EPYC).", "Our DFT code, r²SCAN single point with band energies (6 atoms, 245 k-points, bands at 4 k-points): 4 s on 4 vCPUs (AMD EPYC).", "Our DFT code, r²SCAN DFPT Γ-point phonons, permittivity and Born charges with their ground state (6 atoms, 192 k-points, 1,352-point k-mesh for the density and further k-points of its own for the field's response): 36 s on 16 vCPUs (Intel Xeon).", "pydefect, finite-size charge corrections, 13 runs: 2 to 3 s each on 4 vCPUs, summing to 32 s.", "Its runs, timed or not, include those on the perfect crystal, and the semilocal search for the defect's structures."]}}